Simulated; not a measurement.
{"formula": "C10H10Cl4OTi2", "space_group": "P2_1/c", "property": "Bader charges", "method": {"name": "r²SCAN+rVV10, with Bader's analysis of the density", "program": "our DFT code", "known_error": "In our tests on over 100 crystals, our DFT code's and VASP's mean charges of an element differed by 0.01 e in the median, and by about 0.3 e at most, in perchlorates, where our DFT code's match a calculation with all the electrons."}, "notes": ["A Bader charge is not an oxidation state: in a salt it's usually smaller, and in an alloy it also counts how the atoms share the space.", "Our own script averages the atoms' charges, and gives any maximum of the density on a bond between two like atoms of a non-metal or metalloid to those atoms.", "The remaining notes are on the crystal's structure and ground state.", "In a crystal of molecules, the gap in r²SCAN+rVV10 was typically 35 to 45% narrower than by G₀W₀ in our tests."], "structure": {"cell": {"a": 7.486, "b": 9.862, "c": 11.915, "beta": 126.6}, "sites": [["Ti", "4e", 0.1708, 0.138, 0.112], ["H", "4e", 0.0226, 0.174, 0.3738], ["H", "4e", 0.2264, 0.1245, 0.7968], ["H", "4e", 0.1732, 0.7491, 0.8548], ["H", "4e", 0.2991, 0.721, 0.6154], ["H", "4e", 0.3434, 0.0776, 0.6264], ["C", "4e", 0.0196, 0.1752, 0.4633], ["C", "4e", 0.0811, 0.7146, 0.8927], ["C", "4e", 0.1286, 0.148, 0.6866], ["C", "4e", 0.1495, 0.7292, 0.0309], ["C", "4e", 0.1907, 0.1238, 0.5978], ["O", "2a", 0, 0, 0], ["Cl", "4e", 0.3075, 0.0598, 0.3266], ["Cl", "4e", 0.4644, 0.3766, 0.6045]], "relaxed_in": "r²SCAN+rVV10", "starting_structure": "a measured one from the Crystallography Open Database"}, "values": {"mean_charges_e": {"Ti": 2.03, "H": 0.11, "C": -0.16, "O": -1.09, "Cl": -0.6}, "mean_basin_volumes_Å3": {"Ti": 8.6, "H": 6.6, "C": 11.0, "O": 17.5, "Cl": 34.5}}, "ground_state": {"method": "r²SCAN+rVV10", "program": "our DFT code", "energy_above_hull_meV_per_atom": 128, "magnetic_order": "none"}, "notes_on_the_results": {"notes": ["The remaining notes are on the crystal's structure and ground state.", "Its volume ends 5% smaller than in the measured structure from which it began. The calculation leaves out thermal and zero-point expansion."]}, "run_times": {"this_property": ["Our DFT code, r²SCAN+rVV10 single point with Bader charges (54 atoms, 60 k-points): 25 s on 16 vCPUs (AMD EPYC)."]}}